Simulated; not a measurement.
{"formula": "C14H11F6N2OP", "space_group": "P-1", "property": "electric field gradients and quadrupole couplings", "method": {"name": "r²SCAN+rVV10", "program": "dft", "known_error": "In our tests on 74 crystals, 83 quadrupole couplings of various elements lay typically 10% from the measured ones, and within 25% four times in five, though small ones can be far off."}, "notes": ["The gradients are for atoms at rest. Vzz is the tensor's principal value of largest size. A coupling is the size of eQVzz/h, for the isotope's tabulated quadrupole moment Q (Stone, IAEA, INDC(NDS)-0833, 2021). A site's number counts its element's sites in the structure's order.", "Our tests had no ²H, and no ¹⁴N in a molecule. Where water or a CH₃, NH₃ or NH₄ group turns, a measured coupling is an average, and can be far smaller.", "The remaining notes are on the crystal's structure and ground state.", "In a crystal of molecules, the gap in r²SCAN+rVV10 was typically 35 to 45% narrower than by G₀W₀ in our tests."], "caution": "Some of these results are doubtful; see the notes after them.", "structure": {"cell": {"a": 8.091, "b": 8.436, "c": 11.567, "alpha": 93.36, "beta": 110.82, "gamma": 106.87}, "sites": [["C", "2i", 0.0158, 0.2777, 0.2071], ["C", "2i", 0.1268, 0.2392, 0.3128], ["C", "2i", 0.146, 0.9287, 0.6554], ["C", "2i", 0.2627, 0.8764, 0.7647], ["C", "2i", 0.2794, 0.7176, 0.9283], ["C", "2i", 0.2803, 0.5764, 0.5737], ["C", "2i", 0.3316, 0.301, 0.3543], ["C", "2i", 0.361, 0.7118, 0.5259], ["C", "2i", 0.392, 0.4997, 0.6555], ["C", "2i", 0.4156, 0.4406, 0.3097], ["C", "2i", 0.4457, 0.2259, 0.4376], ["C", "2i", 0.4399, 0.138, 0.1008], ["C", "2i", 0.4557, 0.9238, 0.8013], ["C", "2i", 0.4688, 0.7578, 0.963], ["H", "2i", 0.0684, 0.3495, 0.1463], ["H", "2i", 0.1213, 0.1068, 0.4611], ["H", "2i", 0.1299, 0.5288, 0.5471], ["H", "2i", 0.201, 0.6393, 0.9743], ["H", "2i", 0.2739, 0.7696, 0.4604], ["H", "2i", 0.2902, 0.1054, 0.0736], ["H", "2i", 0.3285, 0.3918, 0.6904], ["H", "2i", 0.3313, 0.5061, 0.2505], ["H", "2i", 0.3853, 0.1184, 0.4739], ["H", "2i", 0.4541, 0.2921, 0.9596], ["H", "2i", 0.4808, 0.9941, 0.2508], ["P", "2i", 0.0011, 0.2464, 0.85], ["O", "2i", 0.217, 0.0266, 0.5978], ["N", "2i", 0.0434, 0.1414, 0.3808], ["N", "2i", 0.1763, 0.7736, 0.8286], ["F", "2i", 0.0731, 0.3663, 0.7618], ["F", "2i", 0.0707, 0.8712, 0.0607], ["F", "2i", 0.1247, 0.6396, 0.1375], ["F", "2i", 0.1287, 0.1345, 0.8389], ["F", "2i", 0.1757, 0.3664, 0.9742], ["F", "2i", 0.1726, 0.8749, 0.2722]], "relaxed_in": "r²SCAN+rVV10", "starting_structure": "a measured one from the Crystallography Open Database"}, "values": {"sites": {"C1": {"Vzz_1e21_V_per_m2": -2.53, "asymmetry": 0.97}, "C2": {"Vzz_1e21_V_per_m2": -2.88, "asymmetry": 0.44}, "C3": {"Vzz_1e21_V_per_m2": 2.83, "asymmetry": 0.59}, "C4": {"Vzz_1e21_V_per_m2": -2.55, "asymmetry": 0.19}, "C5": {"Vzz_1e21_V_per_m2": -3.73, "asymmetry": 0.25}, "C6": {"Vzz_1e21_V_per_m2": 3.07, "asymmetry": 0.21}, "C7": {"Vzz_1e21_V_per_m2": -2.01, "asymmetry": 0.96}, "C8": {"Vzz_1e21_V_per_m2": 3.15, "asymmetry": 0.04}, "C9": {"Vzz_1e21_V_per_m2": 3.18, "asymmetry": 0.03}, "C10": {"Vzz_1e21_V_per_m2": 3.09, "asymmetry": 0.23}, "C11": {"Vzz_1e21_V_per_m2": 2.99, "asymmetry": 0.19}, "C12": {"Vzz_1e21_V_per_m2": 4.1, "asymmetry": 0.17}, "C13": {"Vzz_1e21_V_per_m2": 3.5, "asymmetry": 0.34}, "C14": {"Vzz_1e21_V_per_m2": 3.55, "asymmetry": 0.12}, "H1": {"Vzz_1e21_V_per_m2": 2.85, "asymmetry": 0.17, "isotope": "2H", "quadrupole_coupling_size_MHz": 0.197, "highest_NQR_line_MHz": 0.156}, "H2": {"Vzz_1e21_V_per_m2": 2.64, "asymmetry": 0.19, "isotope": "2H", "quadrupole_coupling_size_MHz": 0.182, "highest_NQR_line_MHz": 0.145}, "H3": {"Vzz_1e21_V_per_m2": 2.97, "asymmetry": 0.05, "isotope": "2H", "quadrupole_coupling_size_MHz": 0.206, "highest_NQR_line_MHz": 0.157}, "H4": {"Vzz_1e21_V_per_m2": 2.75, "asymmetry": 0.12, "isotope": "2H", "quadrupole_coupling_size_MHz": 0.19, "highest_NQR_line_MHz": 0.149}, "H5": {"Vzz_1e21_V_per_m2": 2.83, "asymmetry": 0.07, "isotope": "2H", "quadrupole_coupling_size_MHz": 0.195, "highest_NQR_line_MHz": 0.15}, "H6": {"Vzz_1e21_V_per_m2": 2.8, "asymmetry": 0.03, "isotope": "2H", "quadrupole_coupling_size_MHz": 0.193, "highest_NQR_line_MHz": 0.147}, "H7": {"Vzz_1e21_V_per_m2": 2.85, "asymmetry": 0.06, "isotope": "2H", "quadrupole_coupling_size_MHz": 0.197, "highest_NQR_line_MHz": 0.151}, "H8": {"Vzz_1e21_V_per_m2": 2.83, "asymmetry": 0.08, "isotope": "2H", "quadrupole_coupling_size_MHz": 0.196, "highest_NQR_line_MHz": 0.151}, "H9": {"Vzz_1e21_V_per_m2": 2.82, "asymmetry": 0.09, "isotope": "2H", "quadrupole_coupling_size_MHz": 0.195, "highest_NQR_line_MHz": 0.151}, "H10": {"Vzz_1e21_V_per_m2": 2.86, "asymmetry": 0.04, "isotope": "2H", "quadrupole_coupling_size_MHz": 0.198, "highest_NQR_line_MHz": 0.15}, "H11": {"Vzz_1e21_V_per_m2": 2.81, "asymmetry": 0.03, "isotope": "2H", "quadrupole_coupling_size_MHz": 0.194, "highest_NQR_line_MHz": 0.147}, "P": {"Vzz_1e21_V_per_m2": -0.42, "asymmetry": 0.8}, "O": {"Vzz_1e21_V_per_m2": -13.8, "asymmetry": 0.48, "isotope": "17O", "quadrupole_coupling_size_MHz": 8.55, "highest_NQR_line_MHz": 2.46}, "N1": {"Vzz_1e21_V_per_m2": -4.98, "asymmetry": 0.66, "Vzz_axis": "at 87° to the line to its nearest atom, an H", "isotope": "14N", "quadrupole_coupling_size_MHz": 2.46, "highest_NQR_line_MHz": 2.25}, "N2": {"Vzz_1e21_V_per_m2": -1.26, "asymmetry": 0.5, "Vzz_axis": "at 87° to its shortest bond (to C)", "isotope": "14N", "quadrupole_coupling_size_MHz": 0.622, "highest_NQR_line_MHz": 0.544}, "F1": {"Vzz_1e21_V_per_m2": 19.2, "asymmetry": 0.02}, "F2": {"Vzz_1e21_V_per_m2": 19.0, "asymmetry": 0.02}, "F3": {"Vzz_1e21_V_per_m2": 18.9, "asymmetry": 0.01}, "F4": {"Vzz_1e21_V_per_m2": 19.0, "asymmetry": 0.01}, "F5": {"Vzz_1e21_V_per_m2": 18.9, "asymmetry": 0.02}, "F6": {"Vzz_1e21_V_per_m2": 19.1, "asymmetry": 0.01}}}, "ground_state": {"method": "r²SCAN+rVV10", "program": "dft", "energy_above_hull_meV_per_atom": 190, "magnetic_order": "none"}, "notes_on_the_results": {"notes": ["By Löwdin's projections, N1's p orbital along the axis of Vzz holds 1.50 electrons, and the two across it 1.25 each on average; N2's p orbital along the axis of Vzz holds 1.34 electrons, and the two across it 1.22 each on average. These counts move charge from anions to cations, so they compare only between sites with like neighbours, and to about 0.03 electron. In our tests such counts followed large changes of a gradient, but not always those of about 10%.", "Where the asymmetry is near 1, Vzz's sign and axis say little.", "The remaining notes are on the crystal's structure and ground state.", "Its volume ends 7% smaller than in the measured structure from which it began. The calculation leaves out thermal and zero-point expansion."]}, "run_times": {"this_property": ["r²SCAN+rVV10 single point with electric field gradients (70 atoms, 60 k-points): 19 s on 16 vCPUs (AMD EPYC).", "r²SCAN+rVV10 single point (70 atoms, 60 k-points): 45 s on 16 vCPUs (AMD EPYC).", "Together these used 17 vCPU-minutes."]}}